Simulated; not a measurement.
{"formula": "DyCuGe", "space_group": "P6_3mc", "property": "sound speeds, the Debye temperature, and rough estimates of the thermal conductivity", "method": {"name": "Christoffel's equation for sound, starting from the crystal as relaxed in revPBE", "program": "dft", "run_in": "revPBE", "by_quantity": ["Debye temperature, longitudinal speed of sound, transverse speed of sound: revPBE, from the elastic constants"], "in_general": "The elastic constants, from strained cells in the ground state's own method, give the speeds and the Debye temperature. Cahill's model gives the conductivity of a glass, and Slack's formula a rough one for the crystal, with no scattering calculated and the anharmonicity guessed from Poisson's ratio. In our test on 51 measured crystals, with r²SCAN's elastic constants, Slack's was typically off by a factor of 2.6, either way. The ground state's own program gives the stresses. Our own scripts fit the elastic constants to them, and apply the published formulas.", "caveats": ["Our PAW files hold the 4f electrons of Dy in the core, as those of a trivalent ion, so its 4f moments and levels are left out unless a method treats that shell by name."]}, "values": {"longitudinal_sound_speed_of_a_polycrystal_in_km/s": 4.2, "shear_sound_speed_of_a_polycrystal_in_km/s": 2.45, "Debye_mean_of_the_sound_speeds_in_km/s": 2.68, "highest_sound_speed_in_any_direction_in_km/s": 4.58, "lowest_sound_speed_in_any_direction_in_km/s": 1.86, "acoustic_impedance_of_a_polycrystal_in_MRayl": 35.5, "Debye_temperature_from_the_elastic_constants_in_K": 296, "least_lattice_thermal_conductivity_at_300_K_by_Cahill's_model_in_W/(m_K)": 0.66, "lattice_thermal_conductivity_at_300_K_by_Slack's_formula_in_W/(m_K)": null}, "structure": {"cell": {"a": 4.279, "c": 7.387}, "sites": [["Dy", "2a", 0, 0, 0], ["Cu", "2b", "1/3", "2/3", 0.2258], ["Ge", "2b", "1/3", "2/3", 0.7703]], "relaxed_in": "revPBE", "starting_structure": "a calculated one from the Materials Project"}, "notes_on_the_results": {"notes": ["Sound, from the elastic constants by the DFT code's revPBE: in a polycrystal 4.20 km/s lengthwise and 2.45 in shear, from a bulk modulus of 81.5 GPa, a shear modulus of 50.8 GPa and a density of 8.47 g/cm³. Its acoustic impedance is 35.5 MRayl.", "The three waves' speeds in km/s are 4.57, 2.74 and 2.68 along a; 3.12, 2.74 and 2.74 along c. Over all directions they range from 1.86 to 4.58.", "Debye temperature: 296 K, from a mean speed of 2.68 km/s, which is over the single crystal's directions and weights the slowest waves most.", "Cahill's model gives 0.66 W/(m K) at 300 K for the conductivity that its lattice would have as a glass, which is roughly the least that it could have.", "In revPBE it is a metal, whose electrons carry and scatter heat, so Slack's estimate is left out."]}, "run_times": {"this_calculation": ["revPBE relaxation in a fixed cell for the elastic constants, 4 runs (6 atoms, 2,304 k-points): from 32 s to 3.5 min (both of those: 4 steps) on 16 vCPUs, summing to 6.5 min."]}}